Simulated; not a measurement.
{"formula": "Ba2CdP2", "space_group": "Cmc2_1", "property": "effective masses", "method": {"name": "r²SCAN+rVV10 without spin–orbit coupling or phonons, as the bare bands' conductivity masses, averaged over each edge's carriers at 300 K", "program": "The DFT code and BoltzTraP2 26.3.1", "known_error": "In our tests against HSE06 with spin–orbit coupling, r²SCAN's mean masses were 8% off for the electrons of 12 semiconductors and 13% off for the holes of nine, which were mostly too light."}, "notes": ["A carrier's mass is the harmonic mean over directions.", "The distance to the next band is the least at one k-point, among the states within 0.1 eV of the edge."], "caution": "The crystal's structure or ground state is in some doubt; see the notes after the results.", "structure": {"cell": {"a": 4.477, "b": 17, "c": 7.949}, "sites": [["Ba", "4a", 0, 0.0417, 0], ["Ba", "4a", 0, 0.2035, 0.3343], ["Cd", "4a", 0, 0.4054, 0.1454], ["P", "4a", 0, 0.1711, 0.7225], ["P", "4a", 0, 0.4424, 0.8035]], "relaxed_in": "r²SCAN+rVV10", "starting_structure": "a calculated one, made by putting other elements into a structure from the Materials Project or the Crystallography Open Database and relaxing it with the learned potential PET-OMat"}, "values": {"electron_mass_mₑ": 0.28, "electron_masses_by_direction_mₑ": {"along c": 0.26, "along b": 0.26, "along a": 0.33}, "electron_density_of_states_mass_mₑ": 0.26, "effective_density_of_conduction_states_at_300_K_per_cm3": 3.4e+18, "conduction_bottom_at": "Γ", "distance_to_the_next_conduction_band_eV": 0.53, "hole_mass_mₑ": 0.55, "hole_masses_by_direction_mₑ": {"along a": 0.29, "along b": 0.83, "along c": 1.3}, "hole_density_of_states_mass_mₑ": 0.61, "effective_density_of_valence_states_at_300_K_per_cm3": 1.2e+19, "valence_top_at": "Γ", "distance_to_the_next_valence_band_eV": 0.14}, "ground_state": {"method": "r²SCAN+rVV10", "program": "dft", "energy_above_hull_meV_per_atom": 0, "magnetic_order": "none"}, "notes_on_the_results": {"notes": ["The remaining notes are on the crystal's structure and ground state.", "At its size, the gap in r²SCAN+rVV10 is typically 20 to 40% too narrow, by our tests, and can be under half the real one."]}, "run_times": {"this_property": ["r²SCAN+rVV10 single point with band energies (10 atoms, 45 k-points, bands at 40 k-points): 24 s on 4 vCPUs (Intel Xeon).", "r²SCAN+rVV10 single point with band energies, 5 runs (10 atoms, 45 k-points): from 8 s (bands at 155 k-points) to 29 s (bands at 320 k-points) on 16 vCPUs, summing to 88 s.", "BoltzTraP2, band interpolation and Boltzmann transport (10 atoms, 6 bands, 377 irreducible k-points): 12 s on 4 vCPUs (AMD EPYC).", "Together these used 26 vCPU-minutes."]}}